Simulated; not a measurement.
{"fragment": "SiHCl2", "formula": "SiHCl2", "face": "tetragonal WSi₂(112)", "about": "Part of a network of reactions for the thermal atomic layer deposition of WSi2 on itself. The slab was cut from the crystal at rev-vdW-DF2's lattice (a = 3.226, c = 7.858 Å), and is 8.4 Å thick, with its lowest 57% of atoms held and Si outermost. In rev-vdW-DF2 it had the lowest surface energy of 19 endings of 9 low-index faces that aren't polar, each in its smallest cell, at chemical potentials midway between those of the film's equilibria with its two neighbouring solids. In rev-vdW-DF2's tests of this slab with Cl, CO and an adatom, a finer k-mesh than the energies' moved an energy of adsorption by up to 0.005 eV (0.3%), a wider cell (where the site was the same) by 0.04 eV (2.4%), and more held layers by 0.09 eV (5.5%), where the percentages are of those energies' mean size. Its outer atoms shift off their symmetric places, in patterns that lie within 0.02 eV a cell of one another. The film is taken to be this form of the crystal, though it may grow in another, or be amorphous.", "method": "Plane-wave PAW DFT. rev-vdW-DF2 made the structures and vibrations, from starts that learned potentials proposed, and r²SCAN+rVV10, optB88-vdW and RPBE are single points on those structures. optB88-vdW is close kin to rev-vdW-DF2, so their agreement shows little, and RPBE has no dispersion, so it binds large fragments too weakly. A star marks what is adsorbed. Each fragment is alone in its cell on a clean face, where a film that grows is crowded and rough. Energies are electronic, with no zero-point energy unless they say so. The slab is W24Si60, with its lowest 48 atoms held, in a cell of 1.24 nm² by 25 Å, with a dipole correction. Its k-mesh is 2×2 shifted for structures and 3×3 for energies, which are extrapolated from a Gaussian smearing of 0.2 eV. Each energy had a search for lower electronic states. rev-vdW-DF2's also tested for a magnet, and the other methods have spin only where it found one. Free molecules and solids were relaxed in rev-vdW-DF2 too, in cells and meshes of their own, and each method has one cutoff for them and the slab. Atoms count as bonded within 1.22 times the sum of their covalent radii plus 0.1 Å, and hollows of different stacking aren't told apart. Wavenumbers are with the slab held still, so by the reduced mass the stretch of a bond to one of its atoms is too low, by up to about half where that atom is much the lighter.", "search": "The learned potential PET-MAD relaxed 112 starts, which were made by docking it at random sites. It then tried 64 changes to the lowest. Another learned potential relaxed 144 more starts. DFT relaxed 5 of the proposed structures.", "known_errors": ["Against 9 binding energies of H, O and small molecules on Ru, Rh and Ir, derived from measurements, the mean absolute error was 0.33 eV (29% of the mean size) in rev-vdW-DF2, 0.49 (43%) in r²SCAN+rVV10, 0.33 (29%) in optB88-vdW and 0.29 (25%) in RPBE. In rev-vdW-DF2, all of them were too strong. RPBE's error is mostly that of NH₃ and two alkanes, which it binds too weakly or not at all. In rev-vdW-DF2, 7 differences between them of over 0.2 eV (0.61 on average) were 25% off, and 100% had the right sign. So rev-vdW-DF2 missed our pass mark (0.2 eV and 25%, with differences under 50% off and 85% right in sign). Trends between faces are barely tested. No measured case had a halogen, a precursor or a large ligand, or was on Mo or a compound.", "A random 75 early fragments were searched again, about three times as hard and from another seed. In rev-vdW-DF2 that found a state over 0.1 eV lower (3% of a mean formation energy) in 6 of them, by at most 0.8 eV. The larger ones among them had had about 50 to 65 starts on PET-MAD, where later ones have 112."], "first_starts_that_became_something_else_on_PET-MAD": {"SiHCl* + Cl*": 31, "SiCl2* + H*": 2, "SiCl* + Cl* + H*": 1, "SiH* + 2 Cl*": 1}, "formation_energy_eV": {"reaction": "2 HCl(g) + SiH4(g) → SiHCl2* + 2.5 H2(g)", "rev-vdW-DF2": -2.65, "r²SCAN+rVV10": -2.79, "optB88-vdW": -2.75, "RPBE": -1.94, "range": "0.85 eV, 34% of their mean size (0.14 eV without RPBE)", "signs": "agree"}, "in_rev-vdW-DF2": {"bonded": "Si to 1 Si", "bonds_to_the_slab_Å": {"Si2–Si(s)": [2.34]}, "own_bonds_Å": {"Cl1–Si2": 2.08, "Si2–H3": 1.49, "Si2–Cl4": 2.08}, "bader_charge_e": -0.18, "bader_charges_e": {"Cl1": -0.75, "Si2": 1.94, "H3": -0.62, "Cl4": -0.75}, "work_function_eV": {"clean": 4.63, "with_it": 4.88}, "largest_move_of_a_slab_atom_Å": 0.07, "wavenumbers_cm-1": "17 22 27 100 100 189 299 482 523 693 733 2146", "structure_Å": "Cl1 0.00 0.00 2.98; Si2 0.70 -1.87 2.40; H3 -0.07 -2.88 3.17; Cl4 2.69 -2.04 2.99; Si(s) 0.66 -1.98 0.07"}, "doubts": ["Some of these results are doubtful; see the notes after them."], "notes_on_the_results": {"doubts": ["In DFT 1 of its 5 starts didn't stay whole, and the lowest of those became SiCl2* + H*, so this minimum may be a high and short-lived one, whose energy is no guide to how strongly the face binds it."]}, "run_times": ["a search for a fragment's poses with the learned potential PET-MAD (88 atoms): 432 s on 16 vCPUs (AMD EPYC).", "relaxations with a learned potential, and not DFT (88 atoms): 8 s on one shared H100.", "rev-vdW-DF2 relaxation of a slab, 6 runs (84 to 88 atoms): 26 to 165 s each on 16 vCPUs (AMD EPYC).", "rev-vdW-DF2 single point on a slab, with a search for lower electronic states, 3 runs (84 to 88 atoms): 16 to 280 s each on 16 vCPUs (AMD EPYC).", "r²SCAN+rVV10 single point on a slab, with a search for lower electronic states, 2 runs (84 to 88 atoms): 82 to 162 s each on 16 vCPUs (AMD EPYC).", "optB88-vdW single point on a slab, with a search for lower electronic states, 2 runs (84 to 88 atoms): 29 to 52 s each on 16 vCPUs (AMD EPYC).", "RPBE single point on a slab, with a search for lower electronic states, 2 runs (84 to 88 atoms): 19 to 36 s each on 16 vCPUs (AMD EPYC).", "rev-vdW-DF2 force constants of an adsorbate by finite differences in the DFT code (88 atoms): 316 s on 16 vCPUs (AMD EPYC)."]}